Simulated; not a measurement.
{"formula": "YHf2Rh2", "space_group": "I4/mmm", "property": "orbital make-up of the electronic states", "method": {"name": "r²SCAN, with Löwdin's projections of the states", "program": "our DFT code", "known_error": "In our tests on 61 crystals, our DFT code and VASP agreed within 0.05 eV on a centre and 1 point on a share nine times in ten, but another choice of orbitals often changes a share by 10 to 60% of itself, and typically moves a centre by 0.1 eV, or by 0.3 for an early metal's d and 0.7 for a metal's p."}, "notes": ["Our DFT code projects the states on free atoms' orbitals, made orthogonal by Löwdin's method, and our own script averages over energy, so counts and shares are approximate.", "A shell's centre is the mean energy of the middle 80% of its filled states, over all its element's atoms, and its marks are the means around their 10% and 90% points. Its count includes its share of the bonds, so a formally empty shell has one too.", "Energies are from the Fermi level, and states are counted down to −12 eV, or −17 for Y 4d and Hf 5d. A shell may have gaps between its marks, so its centre is a mean and needn't be a level. Weight in a distant band can pull a mark far out, and the centre too.", "Densities of states are of both spins, and are converged to about 5%, except beside narrow peaks and in dips. Those at the Fermi level are averaged over about 0.1 eV, so beside a steep edge they take in its tail.", "The rest of the states lies in shells that aren't named, such as most elements' outer s, or in no orbital, as between the atoms. Most metals' empty p shells aren't projected on, so their neighbours' counts and shares take in part of that weight.", "The d shell of Y is wide enough to take in part of the neighbours' states, so its weight in the filled states and at the Fermi level can be too high.", "These states are calculated without spin–orbit coupling, which would split Hf 5d."], "values": {"filled_shells": {"Y 4d": {"electrons_per_atom": 1.8, "centre_eV": -2.02, "lower_mark_eV": -4.0, "upper_mark_eV": -0.1}, "Hf 5d": {"electrons_per_atom": 3.0, "centre_eV": -2.28, "lower_mark_eV": -4.1, "upper_mark_eV": -0.3}, "Rh 4d": {"electrons_per_atom": 8.3, "centre_eV": -3.07, "lower_mark_eV": -4.1, "upper_mark_eV": -1.8}}, "states_at_the_fermi_level_per_eV_per_atom": 0.91, "mean_states_per_eV_per_atom_in_ranges_from_the_fermi_level": {"−1.5 to 0 eV": 0.64, "−0.3 to 0 eV": 0.91, "0 to 0.3 eV": 0.75, "0 to 1.5 eV": 0.74}, "shares_at_the_fermi_level_percent": {"Hf 5d": 47, "Y 4d": 28, "Rh 4d": 11, "the rest": 14}, "states_at_the_fermi_level_per_eV_per_atom_of_its_element": {"Y 4d": 1.28, "Hf 5d": 1.06, "Rh 4d": 0.25}}, "structure": {"cell": {"a": 4.45, "c": 10.823}, "sites": [["Y", "2a", 0, 0, 0], ["Hf", "4d", 0, 0.5, 0.25], ["Rh", "4e", 0, 0, 0.3823]], "relaxed_in": "r²SCAN", "starting_structure": "a calculated one from the Alexandria database"}, "ground_state": {"method": "r²SCAN", "program": "our DFT code", "energy_above_hull_meV_per_atom": 84, "magnetic_order": "none"}, "notes_on_the_results": {"notes": ["Within 1.5 eV of the Fermi level the density of states, per eV and atom and averaged over about 0.1 eV, is highest (1.11) at +1.40 eV. Within 1.5 eV of the Fermi level it is lowest (0.38) at −0.85 eV."]}, "run_times": {"this_property": ["Our DFT code, r²SCAN single point with density of states (5 atoms, 9×9×9 k-mesh, 16×16×16 k-mesh for the density of states): 55 s on 4 vCPUs (Intel Xeon)."]}}